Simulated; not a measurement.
{"fragment": "SiCl3CH2CHCH2", "formula": "SiC3H5Cl3", "face": "CoSi(100)", "about": "Part of a network of reactions for the thermal atomic layer deposition of CoSi on itself. The slab was cut from the crystal at rev-vdW-DF2's lattice (a = 4.419 Å), and is 7.5 Å thick, with its lowest 50% of atoms held and Co and Si outermost. In rev-vdW-DF2 it had the lowest surface energy, by only 1 to 3%, of 29 endings of 6 low-index faces that aren't polar, each in its smallest cell, at chemical potentials midway between those of the film's equilibria with its two neighbouring solids. In rev-vdW-DF2's tests of this slab with Cl, CO and an adatom, a finer k-mesh than the energies' moved an energy of adsorption by up to 0.008 eV (0.5%), a wider cell (where the site was the same) by 0.005 eV (0.3%), and more held layers by 0.01 eV (0.7%), where the percentages are of those energies' mean size. The clean slab has no moment in rev-vdW-DF2, but r²SCAN+rVV10 has a magnetic state that is 20 meV an atom lower, which isn't used.", "method": "Plane-wave PAW DFT. rev-vdW-DF2 made the structures and vibrations, from starts that learned potentials proposed, and r²SCAN+rVV10, optB88-vdW and RPBE are single points on those structures. optB88-vdW is close kin to rev-vdW-DF2, so their agreement shows little, and RPBE has no dispersion, so it binds large fragments too weakly. A star marks what is adsorbed. Each fragment is alone in its cell on a clean face, where a film that grows is crowded and rough. Energies are electronic, with no zero-point energy unless they say so. The slab is Co48Si48, with its lowest 48 atoms held, in a cell of 1.17 nm² by 25 Å, with a dipole correction. Its k-mesh is 2×2 shifted for structures and 3×3 for energies, which are extrapolated from a Gaussian smearing of 0.2 eV. Each energy had a search for lower electronic states. rev-vdW-DF2's also tested for a magnet, and the other methods have spin only where it found one. Free molecules and solids were relaxed in rev-vdW-DF2 too, in cells and meshes of their own, and each method has one cutoff for them and the slab. Atoms count as bonded within 1.22 times the sum of their covalent radii plus 0.1 Å, and hollows of different stacking aren't told apart. Wavenumbers are with the slab held still, so by the reduced mass the stretch of a bond to one of its atoms is too low, by up to about half where that atom is much the lighter.", "search": "The learned potential PET-MAD relaxed 112 starts, which were made by bringing the free molecule down onto the face, so a form that lies behind a barrier isn't among them. It then tried 96 changes to the lowest. Another learned potential relaxed 144 more starts. DFT relaxed 5 of the proposed structures.", "known_errors": ["Against 9 binding energies of H, O and small molecules on Ru, Rh and Ir, derived from measurements, the mean absolute error was 0.33 eV (29% of the mean size) in rev-vdW-DF2, 0.49 (43%) in r²SCAN+rVV10, 0.33 (29%) in optB88-vdW and 0.29 (25%) in RPBE. In rev-vdW-DF2, all of them were too strong. RPBE's error is mostly that of NH₃ and two alkanes, which it binds too weakly or not at all. In rev-vdW-DF2, 7 differences between them of over 0.2 eV (0.61 on average) were 25% off, and 100% had the right sign. So rev-vdW-DF2 missed our pass mark (0.2 eV and 25%, with differences under 50% off and 85% right in sign). Trends between faces are barely tested. No measured case had a halogen, a precursor or a large ligand, or was on Mo or a compound.", "A random 75 early fragments were searched again, about three times as hard and from another seed. In rev-vdW-DF2 that found a state over 0.1 eV lower (3% of a mean formation energy) in 6 of them, by at most 0.8 eV. The larger ones among them had had about 50 to 65 starts on PET-MAD, where later ones have 112."], "adsorption_energy_eV": {"reaction": "SiCl3CH2CHCH2(g) → SiCl3CH2CHCH2*", "rev-vdW-DF2": -1.62, "r²SCAN+rVV10": -1.84, "optB88-vdW": -1.63, "RPBE": -0.11, "range": "1.73 eV, 133% of their mean size (0.22 eV without RPBE)", "signs": "agree"}, "formation_energy_eV": {"reaction": "3 CH4(g) + SiH4(g) + 3 HCl(g) → SiCl3CH2CHCH2* + 7 H2(g)", "rev-vdW-DF2": -1.19, "r²SCAN+rVV10": -1.17, "optB88-vdW": -1.32, "RPBE": 1.02, "range": "2.34 eV, 199% of their mean size (0.15 eV without RPBE)", "signs": "differ, but only by RPBE's"}, "desorption": {"about": "Whole, by detailed balance with an ideal gas, assuming that every collision sticks with no barrier, on 15 sites a nm². It may react sooner. The adsorbate's atoms vibrate harmonically on a rigid slab, with imaginary modes and those under 50 cm⁻¹ raised to that, which understates the entropy of what is loosely bound.", "°C": [200, 300, 400], "rev-vdW-DF2_zero_point_change_on_adsorbing_eV": 0.03, "free_energy_of_adsorption_at_10_Pa_eV": {"rev-vdW-DF2": [-0.13, 0.18, 0.48], "r²SCAN+rVV10": [-0.34, -0.04, 0.26], "optB88-vdW": [-0.13, 0.17, 0.47]}, "log10_rate_constant_per_s": {"rev-vdW-DF2": [2.5, 5.3, 7.3], "r²SCAN+rVV10": [0.2, 3.4, 5.7], "optB88-vdW": [2.4, 5.3, 7.3], "range": [2.3, 1.9, 1.6]}, "unbound_at_this_structure_or_too_weakly_bound_for_a_rate_in": ["RPBE"]}, "in_rev-vdW-DF2": {"bonded": "C to 1 Co (×2); Cl to 1 Co", "bonds_to_the_slab_Å": {"C1–Co(s)": [2.04], "C4–Co(s)": [2.13], "Cl12–Co(s)": [2.39]}, "own_bonds_Å": {"C1–C4": 1.42, "C4–C6": 1.53, "C6–Si9": 1.88, "Si9–Cl10": 2.05, "Si9–Cl11": 2.05, "Si9–Cl12": 2.1}, "bader_charge_e": -0.23, "bader_charges_e": {"C1": -0.15, "C4": -0.13, "C6": -0.73, "Si9": 2.77, "Cl10": -0.74, "Cl11": -0.73, "Cl12": -0.71}, "work_function_eV": {"clean": 4.79, "with_it": 4.33}, "d_band_centre_of_the_bonded_atoms_when_clean_eV": -1.05, "largest_move_of_a_slab_atom_Å": 0.23, "wavenumbers_cm-1": "24 40 58 66 89 106 120 168 172 210 233 291 300 348 443 463 529 552 705 719 755 868 913 936 1078 1114 1170 1215 1344 1388 1440 2892 2927 2991 3024 3079", "poses_and_their_eV_above_it_on_the_structures_mesh": [["C to 1 Co (×2); Cl to 1 Co", 0.0], ["C to 1 Co (×2); Cl to 1 Co", 0.06], ["C to 1 Co (×2); Cl to 1 Co", 0.08]], "structure_Å": "C1 0.00 0.00 2.11; H2 0.39 1.01 2.25; H3 -1.01 -0.15 2.50; C4 0.89 -1.10 2.11; H5 1.95 -0.86 2.19; C6 0.47 -2.43 2.74; H7 -0.21 -3.02 2.10; H8 -0.10 -2.23 3.67; Si9 1.84 -3.57 3.32; Cl10 1.35 -5.55 3.06; Cl11 2.24 -3.25 5.31; Cl12 3.69 -3.23 2.38; Co(s) 0.35 -0.47 0.15; Co(s) 3.46 -3.53 0.02"}, "run_times": ["a search for a fragment's poses with the learned potential PET-MAD (108 atoms): 1,133 s on 16 vCPUs (AMD EPYC).", "relaxations with a learned potential, and not DFT (108 atoms): 18 s on one shared H100.", "rev-vdW-DF2 relaxation of a slab, 7 runs (96 to 108 atoms): 26 to 217 s each on 16 vCPUs (AMD EPYC).", "rev-vdW-DF2 single point on a slab, with a search for lower electronic states, 3 runs (96 to 108 atoms): 18 to 622 s each on 16 vCPUs (AMD EPYC).", "r²SCAN+rVV10 single point on a slab, with a search for lower electronic states, 2 runs (96 to 108 atoms): 173 to 271 s each on 16 vCPUs (AMD EPYC).", "optB88-vdW single point on a slab, with a search for lower electronic states, 2 runs (96 to 108 atoms): 42 to 84 s each on 16 vCPUs (AMD EPYC).", "RPBE single point on a slab, with a search for lower electronic states, 2 runs (96 to 108 atoms): 36 to 72 s each on 16 vCPUs (AMD EPYC).", "rev-vdW-DF2 force constants of an adsorbate by finite differences in the DFT code, 2 runs (108 atoms): 783 to 810 s each on 16 vCPUs (AMD EPYC)."]}